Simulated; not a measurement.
{"formula": "Ca2VPt7P3", "space_group": "I-4m2", "property": "Bader charges", "method": {"name": "r²SCAN, with Bader's analysis of the density", "program": "our DFT code", "known_error": "In our tests on over 100 crystals, our DFT code's and VASP's mean charges of an element differed by 0.01 e in the median, and by about 0.3 e at most, in perchlorates, where our DFT code's match a calculation with all the electrons."}, "notes": ["Sites are numbered by element in the order of the structure's list, and are given only where an element's atoms differ by 0.05 e or more.", "A Bader charge is not an oxidation state: in a salt it's usually smaller, and in an alloy it also counts how the atoms share the space.", "Our own script averages the atoms' charges, and gives any maximum of the density on a bond between two like atoms of a non-metal or metalloid to those atoms.", "Electrons between the atoms, as in an electride, count as an atom's unless the density has a maximum there.", "The values leave out spin–orbit coupling.", "The remaining notes are on the crystal's structure and ground state.", "r²SCAN can give a metal moments that are too large, or that the real one lacks, and can choose the wrong order."], "caution": "The crystal's structure or ground state is in some doubt; see the notes after the results.", "values": {"mean_charges_e": {"Ca": 1.44, "V": 1.4, "Pt": -0.56, "P": -0.13}, "charges_of_unlike_sites_e": {"Pt1": -0.53, "Pt2": -0.77, "Pt3": -0.46, "Pt4": -0.46, "P1": -0.25, "P2": -0.07}, "mean_basin_volumes_Å3": {"Ca": 12.2, "V": 9.7, "Pt": 19.8, "P": 15.0}}, "structure": {"cell": {"a": 4.014, "c": 27.028}, "sites": [["Ca", "4e", 0, 0, 0.1665], ["V", "2a", 0, 0, 0], ["Pt", "2b", 0, 0, 0.5], ["Pt", "4e", 0, 0, 0.2933], ["Pt", "4f", 0, 0.5, 0.0714], ["Pt", "4f", 0, 0.5, 0.5729], ["P", "2c", 0, 0.5, 0.25], ["P", "4e", 0, 0, 0.3778]], "relaxed_in": "r²SCAN", "starting_structure": "a calculated one, made by putting other elements into a structure from the Materials Project or the Crystallography Open Database and relaxing it with the learned potential PET-OMat"}, "ground_state": {"method": "r²SCAN", "program": "our DFT code", "energy_above_hull_meV_per_atom": 0, "magnetic_order": "antiferromagnetic", "kind_of_order_is_decided_in_this_method": false}, "notes_on_the_results": {"notes": ["The remaining notes are on the crystal's structure and ground state.", "The magnetic order is undecided, since the lowest states are too close to rank with confidence."]}, "run_times": {"this_property": ["Our DFT code, r²SCAN single point with Bader charges (26 atoms, 200 k-points, spin-polarised): 2.2 min on 16 vCPUs (AMD EPYC)."]}}